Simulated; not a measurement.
{"formula": "Pt3Ge", "space_group": "C2/m", "property": "orbital make-up of the electronic states", "method": {"name": "r²SCAN, with Löwdin's projections of the states", "program": "our DFT code", "known_error": "In our tests on 61 crystals, our DFT code and VASP agreed within 0.05 eV on a centre and 1 point on a share nine times in ten, but another choice of orbitals often changes a share by 10 to 60% of itself, and typically moves a centre by 0.1 eV, or by 0.3 for an early metal's d and 0.7 for a metal's p."}, "notes": ["Our DFT code projects the states on free atoms' orbitals, made orthogonal by Löwdin's method, and our own script averages over energy, so counts and shares are approximate.", "A shell's centre is the mean energy of the middle 80% of its filled states, over all its element's atoms, and its marks are the means around their 10% and 90% points. Its count includes its share of the bonds, so a formally empty shell has one too.", "Energies are from the Fermi level, and states are counted down to −12 eV, or −17 for Ge 4s and Ge 4p. A shell may have gaps between its marks, so its centre is a mean and needn't be a level. Weight in a distant band can pull a mark far out, and the centre too.", "Densities of states are of both spins, and are converged to about 5%, except beside narrow peaks and in dips. Those at the Fermi level are averaged over about 0.1 eV, so beside a steep edge they take in its tail.", "The rest of the states lies in shells that aren't named, such as most elements' outer s, or in no orbital, as between the atoms. Most metals' empty p shells aren't projected on, so their neighbours' counts and shares take in part of that weight.", "These states are calculated without spin–orbit coupling, which would split Pt 5d."], "values": {"filled_shells": {"Pt 5d": {"electrons_per_atom": 9.0, "centre_eV": -3.57, "lower_mark_eV": -6.1, "upper_mark_eV": -1.1}, "Ge 4s": {"electrons_per_atom": 1.5, "centre_eV": -9.75, "lower_mark_eV": -11.8, "upper_mark_eV": -2.0}, "Ge 4p": {"electrons_per_atom": 2.6, "centre_eV": -5.57, "lower_mark_eV": -7.7, "upper_mark_eV": -2.3}}, "states_at_the_fermi_level_per_eV_per_atom": 0.18, "mean_states_per_eV_per_atom_in_ranges_from_the_fermi_level": {"−1.5 to 0 eV": 0.73, "−0.3 to 0 eV": 0.38, "0 to 0.3 eV": 0.14, "0 to 1.5 eV": 0.39}, "shares_at_the_fermi_level_percent": {"Pt 5d": 81, "Ge 4p": 8, "Ge 4s": 5, "the rest": 6}, "states_at_the_fermi_level_per_eV_per_atom_of_its_element": {"Pt 5d": 0.19, "Ge 4s": 0.036, "Ge 4p": 0.055}}, "structure": {"cell": {"a": 7.864, "b": 7.893, "c": 5.478, "beta": 133.67}, "sites": [["Pt", "4g", 0, 0.1946, 0], ["Pt", "4h", 0, 0.2675, 0.5], ["Pt", "4i", 0.2789, 0, 0.6147], ["Ge", "4i", 0.2775, 0, 0.0572]], "relaxed_in": "r²SCAN", "starting_structure": "a calculated one from the Alexandria database"}, "ground_state": {"method": "r²SCAN", "program": "our DFT code", "energy_above_hull_meV_per_atom": 3, "magnetic_order": "none"}, "notes_on_the_results": {"notes": ["Within 1.5 eV of the Fermi level the density of states, per eV and atom and averaged over about 0.1 eV, is highest (1.08) at the lower end of that range. Within 1.5 eV of the Fermi level it is lowest (0.13) at +0.10 eV.", "The remaining notes are on the crystal's structure and ground state.", "Spin–orbit coupling takes the ground state's density of states at the Fermi level from 0.18 to 0.13 per eV per atom."]}, "run_times": {"this_property": ["Our DFT code, r²SCAN single point with density of states (8 atoms, 576 k-points, 3,332-point k-mesh for the density of states): 36 s on 16 vCPUs (AMD EPYC)."]}}